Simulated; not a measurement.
{"formula": "SrV2TeO8", "space_group": "C2/m", "property": "relaxed structure and formation energy", "method": {"name": "r²SCAN", "program": "dft", "known_error": "On oxides and halides in our tests, it missed measured formation enthalpies by 0.07 eV per atom and volumes by 1% on average. Its competing phases and elements may have used any of our builds. Put on one zero, their energies agreed within 0.13 meV per atom in nine of ten, but about one magnetic run in fifty ended in another state."}, "notes": ["A learned potential took the relaxation's first steps, and DFT finished it. No distortion of lower symmetry was looked for, except any that an order of spins or orbitals brings, so the crystal may be unstable against one.", "The values with spin–orbit coupling rest on a further run, with no atom moved. All the others leave it out.", "The hull is built from a list of measured and predicted phases of these elements, in the same method. Most of those were relaxed by a learned potential and then loosely by DFT, which in a few left the potential's cell as it was.", "In our tests the cohesive energies of 22 transition metals missed by 0.4 eV per atom on average, and a compound carries its elements' errors in proportion.", "A label such as O1 counts that element's sites, in the structure's order.", "The gap in r²SCAN is typically 20 to 30% too narrow, by our tests."], "values": {"formation_energy_eV_per_atom": -2.328, "energy_above_hull_meV_per_atom": 60, "cohesive_energy_eV_per_atom": 5.34, "band_gap_eV": 1.82, "gap_is_direct": false, "least_direct_gap_eV": 2.16, "density_g_per_cm3": 3.94, "volume_Å3_per_atom": 15.64, "magnetic_order": "none", "formation_energy_with_spin_orbit_eV_per_atom": -2.322, "band_gap_with_spin_orbit_eV": 1.79, "least_direct_gap_with_spin_orbit_eV": 2.12, "dimensions_of_bonding": 3, "is_polar": false, "nearest_neighbours_Å": {"V–O": 1.64, "Te–O": 2.11, "Sr–O": 2.55}, "neighbours": {"Sr": "6 O (2 at 2.55 and 4 at 2.57 Å)", "V": "4 O (1 at 1.64, 1 at 1.71 and 2 at 1.76 Å) [VO₄ tetrahedron]", "Te": "6 O (2 at 2.11 and 4 at 2.16 Å) [TeO₆ octahedron, angles 83 to 97°]", "O1": "1 V at 1.71 Å and 1 Te at 2.11 Å (V–O–Te 140°)", "O2": "1 V at 1.64 Å and 1 Sr at 2.55 Å", "O3": "1 V at 1.76 Å, 1 Te at 2.16 Å (V–O–Te 130°) and 1 Sr at 2.57 Å"}, "shortest_distances_of_other_pairs_Å": {"Sr–V": 3.7}, "lowest_mixture_of_other_formulas": [{"formula": "SrV2O6", "space_group": "Pnma", "share_of_atoms": 0.75, "formation_energy_eV_per_atom": -2.821, "structure_is_from": "the Materials Project"}, {"formula": "TeO2", "space_group": "P4_32_12", "share_of_atoms": 0.25, "formation_energy_eV_per_atom": -1.056, "structure_is_from": "the Materials Project"}], "energy_above_that_mixture_meV_per_atom": 51}, "measured": ["Measured on SrV2TeO8 (P-1): volume 14.86 Å³/atom (293 K, diffraction)."], "structure": {"cell": {"a": 8.666, "b": 5.786, "c": 7.491, "beta": 91.66}, "sites": [["Sr", "2a", 0, 0, 0], ["V", "4i", 0.3701, 0, 0.7271], ["Te", "2c", 0, 0, 0.5], ["O", "4i", 0.2409, 0, 0.5507], ["O", "4i", 0.284, 0, 0.9199], ["O", "8j", 0.0189, 0.2463, 0.2851]], "relaxed_in": "r²SCAN", "before_relaxation": {"source": "a calculated one from the Alexandria database", "space_group": "C2/m", "cell": {"a": 8.922, "b": 5.872, "c": 7.548, "beta": 90.75}, "sites": [["Sr", "2a", 0, 0, 0], ["V", "4i", 0.3641, 0, 0.7262], ["Te", "2c", 0, 0, 0.5], ["O", "4i", 0.2354, 0, 0.5514], ["O", "4i", 0.2774, 0, 0.9218], ["O", "8j", 0.0253, 0.2454, 0.2857]]}}, "notes_on_the_results": {"notes": ["Through its 6 O, Sr shares edges with 2 Te, and corners with 6 V. Through its 4 O, V shares corners with 3 Sr and 3 Te. Through its 6 O, Te shares edges with 2 Sr, and corners with 6 V.", "The formation energy is relative to fcc Sr (ferromagnetic in r²SCAN, unlike the real metal; the moments lower that metal by about 8 meV per Sr atom), bcc V, trigonal Te and O₂ molecules.", "The crystal lies 60 meV per atom above another structure of this formula, in space group P-1. That structure has a formation energy of −2.388 eV per atom and 14.9 Å³ per atom, and is listed with 96 atoms in its primitive cell. On its own mesh of k-points, that structure's gap is 2.9 eV in r²SCAN. The Materials Project or the COD lists a sample in that space group.", "No moments survive from a start with parallel spins.", "The band gap is indirect, from Γ to the zone-boundary point k = (1, 0, 0). The least direct gap lies at the zone-boundary point k = (1, 0, −0.5). Here k is in the reciprocal axes of the conventional cell."]}, "run_times": {"relaxation_and_ground_state": ["The learned potential PET-OMat, first guess at the structure, which DFT may not use (12 atoms): 11 s on 4 vCPUs (AMD EPYC).", "r²SCAN single point, 3 runs (12 atoms): from 7 s (36 k-points) to 14 s (196 k-points) on 4 vCPUs (AMD EPYC), summing to 33 s.", "r²SCAN relaxation (12 atoms, 48 k-points, 7 steps): 15 s on 4 vCPUs (AMD EPYC).", "r²SCAN single point with band energies (12 atoms, 48 k-points, bands at 104 k-points): 8 s on 16 vCPUs (AMD EPYC).", "r²SCAN single point with band energies (12 atoms, 48 k-points, bands at 34 k-points): 11 s on 4 vCPUs (AMD EPYC).", "r²SCAN+SOC single point with band energies (12 atoms, 36 k-points, bands at 12 k-points): 9 s on 16 vCPUs (AMD EPYC).", "Together these used 9.2 vCPU-minutes."]}}